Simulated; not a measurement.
{"formula": "YFeGe", "space_group": "I4/mmm", "property": "magnetic ground state among collinear orders", "method": {"name": "r²SCAN", "program": "dft", "known_error": "On metals of V to Ni other than oxides and halides in our tests, it told rightly whether a magnet has a net moment or is an antiferromagnet in 82 of 96, made strong magnets' net moments 14% too large on average, and gave moments to 13 of 22 that have no magnetic order. Its competing phases and elements may have used any of our builds. Put on one zero, their energies agreed within 0.13 meV per atom in nine of ten, but about one magnetic run in fifty ended in another state."}, "notes": ["The moments are spins alone, and a site's is that within a sphere whose radius is about 0.4 of its atom's shortest bond.", "Moments that are too large can reverse the polarisation's sign, as they do in iron.", "r²SCAN puts the magnetic metals Cr, Fe and Co too low in energy beside many of their compounds, so one that has been made can seem unstable, most of all where that element is among its competing phases.", "In our tests r²SCAN made most magnetic metals' net moments too large, a few by over half. A weak moment can be several times too large, and even a large one may not be real."], "caution": "Some of these results are doubtful; see the notes after them.", "structure": {"cell": {"a": 3.951, "c": 14.582}, "sites": [["Y", "4e", 0, 0, 0.1675], ["Fe", "4c", 0, 0.5, 0], ["Ge", "4e", 0, 0, 0.3889]], "relaxed_in": "r²SCAN", "starting_structure": "a calculated one from the Alexandria database"}, "values": {"magnetic_order": "ferromagnetic", "kind_of_order_is_decided_in_this_method": true, "net_moment_μB_per_formula_unit": 2.07, "magnetisation_T": 0.42, "site_moments_μB": {"Y": -0.21, "Fe": 2.81, "Ge": -0.03}, "spin_polarisation_at_fermi_level_percent": -56, "list_of_orders": [{"order": "parallel spins", "energy_meV_per_magnetic_atom": 0}, {"order": "spins opposed in none of the Fe–Fe pairs at 2.79 Å and half at 7.29 Å", "energy_meV_per_magnetic_atom": 31}, {"order": "spins opposed in none of the Fe–Fe pairs at 2.79 Å and all at 7.29 Å", "energy_meV_per_magnetic_atom": 47}, {"order": "spins opposed in half of the Fe–Fe pairs at 2.79 Å and none at 7.29 Å", "energy_meV_per_magnetic_atom": 162}, {"order": "spins opposed in all of the Fe–Fe pairs at 2.79 Å and none at 7.29 Å", "energy_meV_per_magnetic_atom": 220}]}, "ground_state": {"method": "r²SCAN", "program": "dft", "energy_above_hull_meV_per_atom": 125}, "notes_on_the_results": {"notes": ["By their coarse meshes of k-points, the list's energies can be several meV off.", "The polarisation is averaged over about 0.1 eV, and is negative since it favours the minority spin.", "Another structure of this formula, one built by analogy with a form of ScFeGe, in space group P-62m, lies 18 meV per atom below the crystal.", "This is the lowest state found from 15 collinear starts. The list's distances and energies, per Fe, are from rougher runs with fewer k-points, on the structure relaxed from parallel spins. With the two compared states relaxed and with the full k-points, the best other state of short period (spins opposed in none of the pairs at 2.79 Å and all at 7.29 Å) lies 41 meV per Fe higher. An order that turns over less often, as with two layers up and two down, or unevenly, as with one spin in four, lies closer to parallel spins, at +27 meV per Fe with the full k-points, but isn't counted as the best other state. The list leaves out further states, from +178 up."]}}